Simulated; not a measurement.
{"formula": "Rh2Al5", "space_group": "P6_3/mmc", "property": "surface energy and work function", "of": {"face": "(0 0 0 1)", "terminations": ["Al, with 3 Al at 0.47 Å beneath it as cut", "3 Al, with Rh4Al3 at 1.49 Å beneath it as cut"]}, "method": {"name": "r²SCAN on a slab", "program": "dft", "known_error": "In our r²SCAN tests, work functions were 0.2 eV too low on average and up to 0.7 (37 faces of 16 crystals), and five elements' mean surface energies within 21% of measurement; compounds' are untested."}, "notes": ["The surface stress is rough: in our test on one face of a metal, it went from 0.8 to 1.9 N/m with the mesh and the thickness.", "The cut breaks 38.9 Al–Al (2.67 to 3.09 Å) and 16.7 Rh–Al (2.57 to 2.64 Å) bonds per nm², for the two new faces together.", "The slab's two sides differ, so its energy and stress are their means, and any pair of numbers is in the order of the terminations.", "The slab is bare and stoichiometric. A learned potential (PET-OMat) chose its cut and starting positions, from which r²SCAN relaxed it, with its middle held. A reconstruction may have been missed, and no other thickness was tried."], "structure": {"cell": {"a": 7.898, "c": 7.837}, "sites": [["Rh", "2c", "1/3", "2/3", 0.25], ["Rh", "6h", 0.8702, 0.7404, 0.25], ["Al", "2a", 0, 0, 0], ["Al", "6h", 0.5282, 0.0564, 0.25], ["Al", "12k", 0.192, 0.384, 0.0596]], "relaxed_in": "r²SCAN", "starting_structure": "a calculated one from the Materials Project", "slab": {"atoms": 56, "thickness_A": 15.7, "surface_cell": {"a": 7.9, "b": 7.9, "gamma": 120.0}}}, "values": {"mean_surface_energy_J_per_m2": 1.49, "work_function_eV": [4.08, 3.86], "mean_tensile_surface_stress_averaged_over_directions_N_per_m": 0.7, "outer_atoms_move_out_from_slab_middle_A": [{"Al": 0.03}, {"Al": -0.26}]}, "ground_state": {"method": "r²SCAN", "program": "dft", "energy_above_hull_meV_per_atom": 0, "magnetic_order": "none"}, "notes_on_the_results": {"notes": ["Another cut of this face gives 1.47 J/m²."]}, "run_times": {"this_property": ["The learned potential PET-OMat, first guess at the structure, which DFT may not use (28 atoms): 10 s on 4 vCPUs (AMD EPYC).", "The learned potential PET-OMat, screening and relaxations of candidate slabs, 4 runs: from 93 s (at most 112 atoms, 1 face) to 4.8 min (at most 112 atoms, 9 faces) on 16 vCPUs, summing to 12 min.", "r²SCAN relaxation in a fixed cell, 6 runs (cell with vacuum): from 3.4 min (56 atoms, 25 k-points, 4 steps) to 39 min (112 atoms, 12 k-points, 8 steps) on 16 vCPUs (AMD EPYC), summing to 82 min.", "r²SCAN single point, 11 runs: from 7 s (28 atoms, 441 k-points) to 3.6 min (56 atoms, 260 k-points) on 16 vCPUs, summing to 21 min.", "Together these used 31 vCPU-hours.", "These runs were for 6 cuts of its faces together."]}}